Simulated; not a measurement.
{"formula": "Y8AuTe4Se3", "space_group": "R-3m", "property": "Mössbauer parameters", "of": {"nucleus": "197Au"}, "method": {"name": "r²SCAN+rVV10", "program": "dft", "known_error": "In our tests on ten salts, and no alloy, its splittings missed the measured ones by 0.4 mm/s on average, and by as much where they were small."}, "notes": ["The parameters are for atoms at rest. They are calculated with harder PAW data than usual. Velocities are for the γ ray of 77.3 keV.", "Spin–orbit coupling is left out, which can move the gradients at and beside Au and Te. In our tests it moved some heavy elements' by next to nothing, and Bi's in Bi₂Se₃ by over half.", "The line was fitted to shifts from −1.47 to +2.45 mm/s, so one outside that range may be further off."], "caution": "Some of these results are doubtful; see the notes after them.", "values": {"sites": {"Au": {"isomer_shift_mm_per_s": null, "quadrupole_splitting_mm_per_s": null}}}, "structure": {"cell": {"a": 8.407, "c": 21.015}, "sites": [["Y", "6c", 0, 0, 0.259], ["Y", "18h", 0.1617, 0.8383, 0.0739], ["Au", "3a", 0, 0, 0], ["Te", "3b", 0, 0, 0.5], ["Te", "9d", 0.5, 0, 0.5], ["Se", "9e", 0.5, 0, 0]], "relaxed_in": "r²SCAN+rVV10", "starting_structure": "a calculated one from the Alexandria database"}, "ground_state": {"method": "r²SCAN+rVV10", "program": "dft", "energy_above_hull_meV_per_atom": 19, "magnetic_order": "none"}, "notes_on_the_results": {"notes": ["At Au the isomer shift comes out as +8.23 mm/s.", "At Au the quadrupole splitting comes out as 0.22 mm/s in size. That isn't given as a value, since a coarser mesh of k-points changes it by 0.14 mm/s.", "The isomer shift is against a source in Pt, from the density at the nucleus by a straight line that is fitted to the measured shifts of 12 sites. It misses those by nearly a fifth of their range, so the shift isn't given as a value."]}, "run_times": {"this_property": ["r²SCAN+rVV10 single point with electric field gradients, 2 runs (16 atoms, 800 eV cutoff): 74 s (448 k-points) and 75 s (6×6×6 k-mesh) on 16 vCPUs (Intel Xeon)."]}}